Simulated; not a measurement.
{"subject": "Diffusion of Cl in place of Ru, with one Ru vacancy, along the coincidence interface of RuAl(110) with Ti(0001)", "series": ["Vacancies, alone or with a guest, diffusing along the coincidence interface of RuAl(110) with Ti(0001), in which the moving element changes", "Diffusion of Cl in place of Ru, with one Ru vacancy, along interfaces of RuAl (CsCl type), in which the liner or cap changes"], "method": "Plane-wave PAW r²SCAN, at a cutoff of 450 eV, with no spin–orbit coupling, zero-point energy, tunnelling or entropy. The periodic cell has 192 sites and one defect, 9.9 Å from its images. Its size is fixed, as are the atoms at its second interface, 12.8 Å away through the RuAl and 9.4 Å on the other side. The perfect crystal's cell has 128 sites, and meshes that are about as dense. The perfect crystal's lowest form was also relaxed in r²SCAN in a cell of 432 sites. That changes its lowest energy by -0.16 eV in r²SCAN, and the segregation energies count from there. PBEsol and RPBE take r²SCAN's change. The perfect crystal's barriers are still the smaller cell's. A learned potential proposed the defect's forms and the hops between them, some of several atoms at once, from 4.5 Å into the RuAl, where heights are negative, to 1.0 Å beyond the interface. The guest wasn't tried on the sites of the Ti or inside that, where it may lie lower. An optimiser of ours then relaxed on r²SCAN's forces the forms that might be lowest, and the forms and saddles of the lowest routes, aiming at 0.03 eV/Å, on 3 k-points and with a Gaussian smearing of 0.25 eV. Those runs had no spin. It passed by those of the host's hops that the potential, corrected by the case's DFT results, put about 0.3 eV or more under their route's top. For some lesser hop it found only a path that stays under the route's top, and no saddle. Hops in which atoms pass from site to site in a ring round the cell, or that take an antisite about half its width from the rest of the defect, were left out. Each relaxed hop was traced from end to end, in steps that move no atom by more than about 1 Å, so a short one may have no points but its ends and its top. No frequencies were calculated. Each energy is a single point on 20 k-points, with a search for lower electronic states, extrapolated from a smearing of 0.15 eV. There the program solves a few k-points and interpolates to the rest, and the search's trials take a coarser mesh. The other methods are such single points on r²SCAN's deciding structures, on 20 k-points, scaled to their own volume of RuAl: PBEsol (390 eV, lengths × 0.9975) and RPBE (390 eV, lengths × 1.0131). Lengths, charges and moments are r²SCAN's. A route is a chain of hops that carries Cl on without end, at least partly along the named direction, and its migration barrier is its highest point over that defect's lowest form. A guest and its vacancy or extra atom travel together, within about half the cell's width, so routes on which they part are left out. Of the host's atoms only Ru was sent from site to site, so forms and routes with antisites weren't sought, though any that turned up count. They could raise or lower the barrier. Each migration barrier counts from the lowest state in its own cell, so where the interface binds the mover it can have a higher one than the crystal and still carry more.", "known_errors": "In random cases without a gap, a second search, twice as hard and on another potential, changed the easiest direction's value by 0.03 eV on average (2% of the mean value), and by over 0.1 eV in 4 of 32, and the other direction's by 0.02 eV on average (1% of the mean value), and by over 0.1 eV in 3 of 32. In tests, mostly of metals' grain boundaries, a new search in a cell of about twice the area changed the easiest direction's value by 0.15 eV on average (8% of the mean value), and by over 0.1 eV in 7 of 12, and the other direction's by 0.13 eV on average (6% of the mean value), and by over 0.1 eV in 3 of 11. One ordered boundary or interface at 0 K isn't a real one, which is more disordered and has many routes. ", "lab_check": "This sort missed its lab check, of activation energies along wires' interfaces. Differences between liners or caps were off by 0.39 eV, or 128% of their measured size. Real liners and caps are often amorphous, and ours are crystals.", "clean_interface": {"method": "r²SCAN", "surface_cells_of_wire_and_partner": [10, 18], "angle_between_their_shortest_lattice_vectors_deg": 5.3, "wire_strain_percent": 0, "partner_principal_strains_percent": [-2.2, -4.2], "wire_thickness_A": 12.8, "partner_thickness_A": 9.5, "wire_atoms_in_a_full_layer": 20, "wire_atoms_added_at_the_interface": 0, "wires_outer_layers": [{"atoms": 20, "spacing_from_the_partners_first_layer_A": 2.24}], "pairs_across_the_interface": {"Al-Ti": {"shortest_A": 2.73, "within_3.37_A": {"pairs_per_nm2": 25.4, "mean_A": 2.95}}, "Ru-Ti": {"shortest_A": 2.46, "within_3.67_A": {"pairs_per_nm2": 31.8, "mean_A": 2.91}}}, "work_of_separation_J_m2": 4.82, "work_of_parting_one_layer_within_the_wire_J_m2": 4.22, "found_by": "learned potentials' searches over translations and the number of the wire's formula units, with the lowest forms relaxed in r²SCAN. The orientation and termination were chosen, and the interface was kept sharp."}, "doubts": ["Some of these results are doubtful; see the notes after them."], "in_the_perfect_crystal": [{"defect": "Cl in place of Ru, with one Ru vacancy", "searched": {"PET-MAD": {"starts": 20, "forms": 4, "paths": 20}, "r²SCAN": {"forms": 3, "paths": 2, "further_tops_looked_at": 4}}, "forms": [{"form": "A", "Cl": {"neighbours_A": {"Al": [2.37, 2.54, 2.73, 2.73, 2.88, 2.89, 3.05], "Ru": [2.57, 2.59]}, "next_atom_beyond_those_A": 3.19, "Voronoi_volume_A3": 15.6, "from_the_nearest_Ru_site_A": 0.54, "Bader_charge_e": -0.94, "moment_muB": 0.02}, "emptiest_Ru_site_before_it_was_emptied": {"neighbours_A": {"Al": [2.58, 2.58, 2.58, 2.58, 2.58, 2.58, 2.58, 2.58], "Ru": [2.98, 2.98, 2.98, 2.98, 2.98, 2.98]}, "next_atom_beyond_those_A": 4.22, "Voronoi_volume_A3": 13.3}, "nearest_atom_to_that_site_now_A": 2.58, "Cl_to_that_A": 2.86, "over_the_lowest_form_eV": {"r²SCAN": 0.0}}, {"form": "B", "Cl": {"neighbours_A": {"Al": [2.41, 2.47, 2.79, 2.79, 2.83, 2.83], "Ru": [2.56, 2.57, 2.98]}, "next_atom_beyond_those_A": 3.1, "Voronoi_volume_A3": 15.0, "from_the_nearest_Ru_site_A": 0.54, "Bader_charge_e": -0.9}, "emptiest_Ru_site_before_it_was_emptied": {"neighbours_A": {"Al": [2.58, 2.58, 2.58, 2.58, 2.58, 2.58, 2.58, 2.58], "Ru": [2.98, 2.98, 2.98, 2.98, 2.98, 2.98]}, "next_atom_beyond_those_A": 4.22, "Voronoi_volume_A3": 13.3}, "nearest_atom_to_that_site_now_A": 2.5, "Cl_to_that_A": 4.76, "over_the_lowest_form_eV": {"r²SCAN": 0.45}}], "main_hops": [{"hop": 1, "between_forms": ["A", "A"], "atoms_that_move_A": [["Cl", 2.64]], "Cl_at_the_top": {"neighbours_A": {"Al": [2.37, 2.38, 2.38, 2.38]}, "next_atom_beyond_those_A": 3.34, "Voronoi_volume_A3": 18.3, "Bader_charge_e": -1.06}, "top_over_its_two_ends_eV": {"r²SCAN": [0.54, 0.54]}, "top_over_the_lowest_form_eV": {"r²SCAN": 0.54}}, {"hop": 2, "between_forms": ["B", "A"], "atoms_that_move_A": [["Ru", 2.97], ["Cl", 0.98]], "Cl_at_the_top": {"neighbours_A": {"Al": [2.38, 2.51, 2.73, 2.79, 2.84, 2.84], "Ru": [2.51, 2.62, 2.85]}, "next_atom_beyond_those_A": 3.1, "Voronoi_volume_A3": 15.1, "Bader_charge_e": -0.91}, "top_over_its_two_ends_eV": {"r²SCAN": [1.84, 2.29]}, "top_over_the_lowest_form_eV": {"r²SCAN": 2.29}}], "lowest_route_in_any_direction": {"hops_in_a_repeat": 6, "repeat_A": 2.98, "highest_hop": 2, "migration_barrier_eV": {"r²SCAN": 2.29, "PBEsol": 2.36, "RPBE": 2.15}}}], "at_the_interface": [{"defect": "Cl in place of Ru, with one Ru vacancy", "searched": {"PET-MAD": {"starts": 292, "forms": 298, "paths": 503}, "r²SCAN": {"forms": 31, "paths": 13, "further_tops_looked_at": 14}}, "forms": [{"form": "A", "Cl": {"height_A": -0.33, "neighbours_A": {"Ti": [2.37, 2.38, 2.69, 2.7], "Al": [2.45, 2.5, 3.04]}, "next_atom_beyond_those_A": 3.69, "Voronoi_volume_A3": 17.2, "from_the_nearest_Ru_site_A": 1.6}, "emptiest_Ru_site_before_it_was_emptied": {"height_A": -0.95, "neighbours_A": {"Ti": [2.46, 2.57, 3.09], "Al": [2.57, 2.59, 2.64, 2.65, 2.72, 2.74], "Ru": [2.99, 3.0, 3.14]}, "next_atom_beyond_those_A": 3.15, "Voronoi_volume_A3": 14.1}, "nearest_atom_to_that_site_now_A": 1.64, "Cl_to_that_A": 1.64, "over_the_lowest_form_eV": {"r²SCAN": 0.0}}, {"form": "B", "Cl": {"height_A": -0.32, "neighbours_A": {"Ti": [2.35, 2.4, 2.69, 2.71], "Al": [2.41, 2.55, 3.05]}, "next_atom_beyond_those_A": 3.61, "Voronoi_volume_A3": 17.3, "from_the_nearest_Ru_site_A": 1.57}, "emptiest_Ru_site_before_it_was_emptied": {"height_A": -0.93, "neighbours_A": {"Ti": [2.48, 2.66, 2.91], "Al": [2.58, 2.61, 2.61, 2.63, 2.74, 2.74], "Ru": [3.0, 3.0, 3.14, 3.16]}, "next_atom_beyond_those_A": 3.6, "Voronoi_volume_A3": 14.2}, "nearest_atom_to_that_site_now_A": 1.69, "Cl_to_that_A": 1.69, "over_the_lowest_form_eV": {"r²SCAN": 0.04}}, {"form": "C", "Cl": {"height_A": -0.42, "neighbours_A": {"Ti": [2.4, 2.41, 2.45], "Ru": [2.49], "Al": [2.56, 2.71]}, "next_atom_beyond_those_A": 3.01, "Voronoi_volume_A3": 15.3, "from_the_nearest_Ru_site_A": 0.73}, "emptiest_Ru_site_before_it_was_emptied": {"height_A": -3.26, "neighbours_A": {"Al": [2.52, 2.52, 2.57, 2.57, 2.59, 2.59, 2.61, 2.61], "Ru": [2.96, 2.96, 2.99, 2.99, 3.16, 3.16]}, "next_atom_beyond_those_A": 4.2, "Voronoi_volume_A3": 13.3}, "nearest_atom_to_that_site_now_A": 2.31, "Cl_to_that_A": 5.02, "over_the_lowest_form_eV": {"r²SCAN": 1.08}}, {"form": "D", "Cl": {"height_A": -0.4, "neighbours_A": {"Ti": [2.33, 2.41, 2.44], "Ru": [2.45], "Al": [2.6, 2.63]}, "next_atom_beyond_those_A": 3.05, "Voronoi_volume_A3": 15.0, "from_the_nearest_Ru_site_A": 0.83}, "emptiest_Ru_site_before_it_was_emptied": {"height_A": -0.96, "neighbours_A": {"Ti": [2.51, 2.64, 2.94], "Al": [2.57, 2.57, 2.61, 2.63, 2.71, 2.72], "Ru": [2.98, 3.0, 3.1, 3.13]}, "next_atom_beyond_those_A": 3.67, "Voronoi_volume_A3": 14.0}, "nearest_atom_to_that_site_now_A": 2.37, "Cl_to_that_A": 4.27, "over_the_lowest_form_eV": {"r²SCAN": 1.49}}, {"form": "E", "Cl": {"height_A": -0.41, "neighbours_A": {"Ti": [2.38, 2.42, 2.45], "Ru": [2.52], "Al": [2.58, 2.72, 3.01, 3.11, 3.11]}, "next_atom_beyond_those_A": 3.47, "Voronoi_volume_A3": 15.3, "from_the_nearest_Ru_site_A": 0.73}, "emptiest_Ru_site_before_it_was_emptied": {"height_A": -0.92, "neighbours_A": {"Ti": [2.46, 2.7, 2.83], "Al": [2.59, 2.61, 2.62, 2.63, 2.74, 2.75], "Ru": [2.99, 3.0, 3.16, 3.16]}, "next_atom_beyond_those_A": 3.65, "Voronoi_volume_A3": 14.2}, "nearest_atom_to_that_site_now_A": 2.23, "Cl_to_that_A": 5.6, "over_the_lowest_form_eV": {"r²SCAN": 1.55}}, {"form": "F", "Cl": {"height_A": -0.41, "neighbours_A": {"Ti": [2.38, 2.43, 2.43], "Ru": [2.49], "Al": [2.49]}, "next_atom_beyond_those_A": 2.79, "Voronoi_volume_A3": 15.2, "from_the_nearest_Ru_site_A": 0.78}, "emptiest_Ru_site_before_it_was_emptied": {"height_A": -0.95, "neighbours_A": {"Ti": [2.46, 2.57, 3.09], "Al": [2.57, 2.59, 2.64, 2.65, 2.72, 2.74], "Ru": [2.99, 3.0, 3.14]}, "next_atom_beyond_those_A": 3.15, "Voronoi_volume_A3": 14.1}, "nearest_atom_to_that_site_now_A": 2.45, "Cl_to_that_A": 4.51, "over_the_lowest_form_eV": {"r²SCAN": 1.66}}], "main_hops": [{"hop": 1, "between_forms": ["F", "D"], "atoms_that_move_A": [["Cl", 4.6]], "Cl_at_the_top": {"height_A": -0.52, "neighbours_A": {"Al": [2.18, 2.27], "Ti": [2.33, 2.52, 2.65], "Ru": [2.71]}, "next_atom_beyond_those_A": 3.34, "Voronoi_volume_A3": 16.1}, "top_over_its_two_ends_eV": {"r²SCAN": [1.16, 1.32]}, "top_over_the_lowest_form_eV": {"r²SCAN": 2.82}}, {"hop": 2, "between_forms": ["one that isn't listed", "one that isn't listed"], "atoms_that_move_A": [["Ru", 3.1]], "Ru_at_the_top": {"height_A": -2.36, "neighbours_A": {"Al": [2.37, 2.39, 2.4, 2.43]}, "next_atom_beyond_those_A": 3.17, "Voronoi_volume_A3": 17.8}, "top_over_the_lowest_form_eV": {"r²SCAN": 3.47}}, {"hop": 3, "between_forms": ["C", "E"], "atoms_that_move_A": [["Ru", 3.24]], "Ru_at_the_top": {"height_A": -2.18, "neighbours_A": {"Al": [2.39, 2.42, 2.45, 2.48], "Ti": [2.54]}, "next_atom_beyond_those_A": 3.04, "Voronoi_volume_A3": 16.9}, "top_over_its_two_ends_eV": {"r²SCAN": [2.45, 1.98]}, "top_over_the_lowest_form_eV": {"r²SCAN": 3.53}}], "lowest_route_along_[001]": {"hops_in_a_repeat": 21, "repeat_A": {"[001]": 8.95, "[1-10]": 4.22}, "highest_hop": 3, "migration_barrier_eV": {"r²SCAN": 3.53, "PBEsol": 3.37, "RPBE": 3.19}}, "lowest_route_along_[1-10]": {"hops_in_a_repeat": 21, "repeat_A": {"[001]": 8.95, "[1-10]": 4.22}, "highest_hop": 3, "migration_barrier_eV": {"r²SCAN": 3.53, "PBEsol": 3.37, "RPBE": 3.19}}}], "result": {"in the perfect crystal": {"migration_barrier_eV": {"r²SCAN": 2.29, "PBEsol": 2.36, "RPBE": 2.15}}, "along [001]": {"migration_barrier_eV": {"r²SCAN": 3.53, "PBEsol": 3.37, "RPBE": 3.19}}, "along [1-10]": {"migration_barrier_eV": {"r²SCAN": 3.53, "PBEsol": 3.37, "RPBE": 3.19}}, "segregation_energy_eV_negative_if_bound": {"r²SCAN": -1.65, "PBEsol": -1.69, "RPBE": -1.45}, "easiest_top_over_the_lowest_state_in_the_perfect_crystal_eV": {"r²SCAN": 1.88, "PBEsol": 1.68, "RPBE": 1.75}, "easiest_direction_less_the_perfect_crystal_eV": {"r²SCAN": 1.24, "PBEsol": 1.01, "RPBE": 1.04}, "agreement": "The methods agree on the sign. In r²SCAN, PBEsol and RPBE the migration barrier is higher along the interface. They span 0.23 eV, or 19% of the largest.", "with_the_segregation_energy_counted": {"about": "That difference plus the segregation energy is the change in the activation energy of the flux that this defect carries, while it's dilute and in equilibrium with the perfect crystal. A strongly bound one soon fills its sites, and then gains less. Another defect may carry more.", "easiest_direction_less_the_perfect_crystal_eV": {"r²SCAN": -0.4, "PBEsol": -0.68, "RPBE": -0.41}, "agreement": "The methods agree on the sign. In r²SCAN, PBEsol and RPBE that flux has a lower activation energy along the interface. They span 0.28 eV, or 41% of the largest."}, "log10_rates": {"about": "The common logarithm of (kT/h) exp(−E/kT), per second, with that migration barrier as E. The prefactor is assumed, and entropies and correlation are left out, so it may be off by a few powers of ten. It's for a defect that is already there.", "at_100_C": {"easiest direction": {"r²SCAN": -34.8, "PBEsol": -32.6, "RPBE": -30.2, "spread": 4.6}, "perfect crystal": {"r²SCAN": -18.0, "PBEsol": -19.0, "RPBE": -16.1, "spread": 2.9}}, "at_400_C": {"easiest direction": {"r²SCAN": -13.3, "PBEsol": -12.1, "RPBE": -10.7, "spread": 2.6}, "perfect crystal": {"r²SCAN": -4.0, "PBEsol": -4.5, "RPBE": -2.9, "spread": 1.6}}}}, "structures": {"of": "Cl in place of Ru, with one Ru vacancy, at the interface, relaxed in r²SCAN", "cell_A": [[8.9482, 4.2182, 0.0], [-2.9827, 12.6547, 0.0], [-0.1492, -0.9537, 22.2344]], "interface_at_z_A": 11.12, "symbols": "Al Al Al Al Al Al Al Al Al Al Ti Ti Ti Ti Ti Ti Ti Ti Ti Ti Ti Ti Ti Ti Ti Ti Ti Ti Ru Ru Ru Ru Ru Ru Ru Ru Ru Ru Al Al Al Al Al Al Al Al Al Al Al Al Al Al Al Al Al Al Al Al Al Al Al Al Al Al Al Al Al Al Al Al Al Al Al Al Al Al Al Al Al Al Al Al Al Al Al Al Al Al Ti Ti Ti Ti Ti Ti Ti Ti Ti Ti Ti Ti Ti Ti Ti Ti Ti Ti Ti Ti Ti Ti Ti Ti Ti Ti Ti Ti Ti Ti Ti Ti Ti Ti Ti Ti Ti Ti Ti Ti Ti Ti Ti Ti Ti Ti Ti Ti Ti Ti Ti Ti Ti Ti Ru Ru Ru Ru Ru Ru Ru Ru Ru Ru Ru Ru Ru Ru Ru Ru Ru Ru Ru Ru Ru Ru Ru Ru Ru Ru Ru Ru Ru Ru Ru Ru Ru Ru Ru Ru Ru Ru Ru Ru Ru Ru Ru Ru Ru Ru Ru Ru Cl", "lowest_form_A": [[1.38, 1.24, 21.7], [1.42, 5.46, 21.79], [1.3, 9.68, 21.8], [4.34, 1.22, 21.7], [4.41, 5.44, 21.79], [4.32, 9.67, 21.76], [4.3, 13.88, 21.74], [7.38, 5.45, 21.75], [-1.6, 5.46, 21.75], [-1.68, 9.68, 21.79], [5.66, 13.47, 19.33], [6.72, 10.92, 19.28], [-1.22, 3.97, 19.33], [-0.05, 1.44, 19.28], [3.97, 11.2, 19.32], [4.97, 8.47, 19.32], [6.04, 5.85, 19.37], [7.35, 3.35, 19.55], [1.17, 11.45, 19.47], [2.27, 8.81, 19.4], [3.26, 6.08, 19.41], [4.46, 3.52, 19.54], [2.78, 13.7, 19.25], [-0.48, 9.04, 19.4], [0.5, 6.36, 19.38], [1.59, 3.73, 19.47], [2.86, 1.25, 19.24], [-1.7, 11.62, 19.53], [-0.14, -0.89, 21.57], [-0.09, 3.38, 21.46], [-0.14, 7.58, 21.45], [-0.17, 11.75, 21.54], [2.89, 3.37, 21.54], [2.87, 7.56, 21.46], [2.82, 11.73, 21.48], [5.86, 3.34, 21.57], [5.86, 7.55, 21.42], [5.82, 11.78, 21.43], [1.53, 4.3, 1.51], [1.51, 8.52, 1.5], [1.5, 12.73, 1.51], [4.51, 4.29, 1.54], [4.51, 8.52, 1.49], [4.48, 12.73, 1.49], [7.48, 4.29, 1.55], [7.5, 8.52, 1.49], [-1.48, 8.51, 1.49], [-1.48, 12.73, 1.54], [1.51, 6.41, 3.66], [1.5, 10.62, 3.66], [4.49, 2.19, 3.64], [4.51, 6.41, 3.67], [4.5, 10.62, 3.65], [4.49, 14.84, 3.66], [7.5, 6.4, 3.66], [-1.46, 6.4, 3.65], [-1.48, 10.62, 3.67], [1.52, 2.19, 3.65], [1.49, 8.52, 5.72], [1.5, 12.73, 5.71], [4.5, 4.3, 5.76], [4.51, 8.52, 5.69], [4.49, 12.73, 5.69], [7.48, 4.3, 5.75], [7.51, 8.52, 5.71], [-1.45, 8.52, 5.72], [-1.48, 12.74, 5.73], [1.53, 4.3, 5.74], [1.52, 10.62, 7.89], [4.48, 2.2, 7.85], [4.51, 6.39, 7.84], [4.5, 10.63, 7.74], [4.49, 14.87, 7.85], [7.5, 6.4, 7.85], [-1.47, 6.42, 7.89], [-1.46, 10.61, 7.9], [1.52, 2.19, 7.85], [1.52, 6.42, 7.9], [1.44, 12.75, 9.82], [4.5, 4.33, 9.94], [4.55, 8.38, 9.73], [4.45, 12.87, 9.74], [7.48, 4.28, 9.94], [7.55, 8.52, 9.84], [-1.52, 8.46, 9.88], [-1.5, 12.73, 9.9], [1.55, 4.32, 9.92], [1.58, 8.56, 9.88], [4.31, 14.47, 12.14], [5.51, 12.04, 12.38], [6.29, 9.19, 12.24], [7.55, 6.6, 12.1], [2.68, 12.02, 12.16], [3.47, 9.2, 12.4], [4.7, 6.72, 12.13], [6.0, 4.28, 12.38], [-0.08, 12.36, 12.26], [0.89, 9.66, 12.39], [1.86, 6.92, 12.28], [3.1, 4.46, 12.39], [4.43, 1.98, 12.08], [-1.78, 10.08, 12.26], [-0.8, 7.31, 12.4], [0.12, 4.72, 12.29], [1.5, 2.19, 12.08], [-0.04, -0.09, 12.37], [5.6, 13.55, 14.59], [6.68, 10.79, 14.58], [-1.18, 4.05, 14.59], [0.04, 1.55, 14.54], [3.88, 11.07, 14.53], [5.02, 8.45, 14.6], [6.17, 5.93, 14.56], [7.38, 3.38, 14.65], [1.14, 11.36, 14.59], [2.16, 8.65, 14.71], [3.38, 6.17, 14.59], [4.55, 3.58, 14.65], [2.78, 13.66, 14.44], [-0.63, 8.98, 14.65], [0.57, 6.35, 14.68], [1.66, 3.82, 14.62], [2.9, 1.32, 14.51], [-1.66, 11.62, 14.63], [4.19, 14.4, 17.01], [5.34, 11.85, 16.98], [6.47, 9.26, 17.03], [7.58, 6.61, 16.99], [2.53, 12.05, 16.99], [3.68, 9.51, 17.02], [4.79, 6.86, 17.02], [5.97, 4.26, 17.12], [-0.29, 12.26, 17.07], [0.88, 9.75, 17.06], [2.01, 7.11, 17.08], [3.14, 4.49, 17.12], [4.34, 1.95, 16.97], [-1.92, 9.97, 17.06], [-0.79, 7.39, 17.02], [0.33, 4.74, 17.09], [1.47, 2.18, 16.99], [-0.14, -0.19, 17.1], [0.04, 2.19, 1.52], [0.03, 6.4, 1.53], [-0.0, 10.62, 1.56], [3.0, 2.19, 1.5], [3.02, 6.41, 1.56], [3.0, 10.62, 1.55], [2.99, 14.83, 1.52], [6.01, 6.41, 1.55], [5.99, 10.62, 1.53], [5.96, 14.83, 1.54], [0.04, 4.3, 3.61], [0.02, 8.51, 3.61], [0.01, 12.73, 3.62], [3.01, 4.3, 3.63], [3.0, 8.51, 3.61], [3.0, 12.73, 3.61], [5.99, 4.3, 3.64], [6.0, 8.52, 3.6], [5.99, 12.73, 3.61], [0.02, 0.08, 3.64], [0.03, 6.41, 5.77], [0.01, 10.62, 5.77], [3.0, 2.19, 5.76], [3.0, 6.41, 5.76], [2.98, 10.62, 5.73], [3.0, 14.85, 5.75], [6.0, 6.41, 5.76], [6.02, 10.63, 5.74], [5.99, 14.84, 5.76], [0.03, 2.19, 5.76], [0.03, 8.52, 7.9], [0.0, 12.72, 7.84], [3.01, 4.32, 7.89], [3.02, 8.53, 7.81], [2.98, 12.73, 7.82], [5.99, 4.3, 7.9], [6.01, 8.53, 7.81], [5.98, 12.73, 7.82], [0.02, 0.07, 7.89], [0.04, 4.32, 7.86], [0.04, 10.61, 10.26], [2.99, 2.2, 10.07], [3.03, 6.48, 10.12], [2.96, 14.82, 10.07], [6.04, 6.45, 10.06], [5.98, 14.78, 10.15], [0.04, 2.2, 10.07], [0.03, 6.42, 10.24], [4.51, 10.6, 10.79]], "top_of_the_easiest_route_A": [[1.38, 1.24, 21.7], [1.42, 5.46, 21.79], [1.3, 9.68, 21.8], [4.34, 1.22, 21.7], [4.41, 5.44, 21.79], [4.32, 9.67, 21.76], [4.3, 13.88, 21.74], [7.38, 5.45, 21.75], [-1.6, 5.46, 21.75], [-1.68, 9.68, 21.79], [5.66, 13.47, 19.33], [6.72, 10.92, 19.28], [-1.22, 3.97, 19.33], [-0.05, 1.44, 19.28], [3.97, 11.2, 19.32], [4.97, 8.47, 19.32], [6.04, 5.85, 19.37], [7.35, 3.35, 19.55], [1.17, 11.45, 19.47], [2.27, 8.81, 19.4], [3.26, 6.08, 19.41], [4.46, 3.52, 19.54], [2.78, 13.7, 19.25], [-0.48, 9.04, 19.4], [0.5, 6.36, 19.38], [1.59, 3.73, 19.47], [2.86, 1.25, 19.24], [-1.7, 11.62, 19.53], [-0.14, -0.89, 21.57], [-0.09, 3.38, 21.46], [-0.14, 7.58, 21.45], [-0.17, 11.75, 21.54], [2.89, 3.37, 21.54], [2.87, 7.56, 21.46], [2.82, 11.73, 21.48], [5.86, 3.34, 21.57], [5.86, 7.55, 21.42], [5.82, 11.78, 21.43], [1.52, 4.29, 1.51], [1.5, 8.51, 1.51], [1.5, 12.72, 1.52], [4.5, 4.28, 1.53], [4.51, 8.51, 1.48], [4.48, 12.72, 1.49], [7.48, 4.29, 1.54], [7.49, 8.51, 1.49], [-1.48, 8.5, 1.5], [-1.48, 12.73, 1.54], [1.52, 6.4, 3.65], [1.49, 10.6, 3.65], [4.49, 2.17, 3.65], [4.5, 6.39, 3.66], [4.53, 10.61, 3.62], [4.46, 14.83, 3.64], [7.5, 6.4, 3.64], [-1.48, 6.4, 3.64], [-1.48, 10.61, 3.66], [1.51, 2.17, 3.65], [1.52, 8.51, 5.7], [1.52, 12.72, 5.71], [4.5, 4.28, 5.72], [4.51, 8.49, 5.69], [4.51, 12.72, 5.73], [7.46, 4.28, 5.74], [7.47, 8.5, 5.72], [-1.49, 8.52, 5.73], [-1.51, 12.72, 5.73], [1.5, 4.28, 5.72], [1.68, 10.72, 7.65], [4.48, 2.12, 7.84], [4.5, 6.38, 7.77], [4.52, 10.62, 7.83], [4.49, 14.84, 7.86], [7.44, 6.4, 7.86], [-1.48, 6.4, 7.89], [-1.63, 10.7, 7.77], [1.49, 2.14, 7.84], [1.5, 6.37, 7.82], [1.42, 12.62, 9.85], [4.54, 4.05, 9.89], [4.58, 8.55, 9.82], [4.41, 12.62, 9.88], [7.43, 4.24, 9.96], [7.49, 8.46, 9.84], [-1.7, 8.38, 10.09], [-1.54, 12.7, 9.88], [1.49, 4.21, 9.85], [1.88, 7.98, 9.91], [4.3, 14.49, 12.14], [5.46, 11.92, 12.32], [6.33, 9.21, 12.23], [7.55, 6.58, 12.1], [2.68, 12.15, 12.23], [3.57, 9.58, 12.26], [4.8, 6.96, 12.54], [5.97, 4.31, 12.42], [-0.23, 12.35, 12.35], [0.72, 9.86, 11.37], [1.93, 7.05, 12.49], [3.1, 4.44, 12.44], [4.42, 2.01, 12.07], [-1.86, 10.08, 12.36], [-0.78, 7.27, 12.4], [0.23, 4.74, 12.24], [1.48, 2.21, 12.06], [-0.05, -0.08, 12.37], [5.58, 13.49, 14.58], [6.71, 10.87, 14.63], [-1.18, 4.05, 14.55], [0.08, 1.55, 14.54], [3.92, 11.16, 14.6], [4.99, 8.59, 14.68], [6.24, 5.94, 14.64], [7.41, 3.39, 14.65], [1.12, 11.3, 14.45], [2.21, 8.77, 14.59], [3.38, 6.14, 14.72], [4.55, 3.6, 14.69], [2.74, 13.74, 14.49], [-0.5, 9.02, 14.51], [0.57, 6.36, 14.73], [1.66, 3.82, 14.63], [2.91, 1.34, 14.5], [-1.7, 11.64, 14.71], [4.21, 14.4, 16.99], [5.32, 11.85, 17.0], [6.5, 9.27, 17.03], [7.6, 6.63, 17.0], [2.5, 12.06, 17.0], [3.66, 9.52, 17.02], [4.81, 6.86, 17.07], [5.98, 4.26, 17.14], [-0.27, 12.26, 17.06], [0.88, 9.76, 16.96], [2.03, 7.17, 17.09], [3.14, 4.51, 17.13], [4.34, 1.98, 17.0], [-1.91, 9.95, 17.04], [-0.78, 7.43, 17.02], [0.33, 4.76, 17.08], [1.48, 2.17, 16.99], [-0.14, -0.18, 17.1], [0.04, 2.19, 1.52], [0.02, 6.4, 1.53], [-0.0, 10.61, 1.55], [3.0, 2.17, 1.5], [3.02, 6.4, 1.55], [3.0, 10.61, 1.54], [2.98, 14.82, 1.51], [6.01, 6.4, 1.54], [5.99, 10.62, 1.51], [5.96, 14.82, 1.54], [0.02, 4.29, 3.62], [0.01, 8.49, 3.63], [0.01, 12.72, 3.64], [3.0, 4.27, 3.62], [3.01, 8.51, 3.59], [3.01, 12.72, 3.61], [5.98, 4.28, 3.62], [6.0, 8.5, 3.6], [5.98, 12.72, 3.6], [0.01, 0.06, 3.63], [0.01, 6.41, 5.76], [0.01, 10.6, 5.78], [2.99, 2.16, 5.75], [2.98, 6.39, 5.75], [3.05, 10.61, 5.67], [3.0, 14.83, 5.76], [6.0, 6.38, 5.73], [6.01, 10.62, 5.77], [5.95, 14.82, 5.72], [0.0, 2.17, 5.76], [-0.0, 12.64, 7.85], [3.01, 4.24, 7.85], [2.98, 8.49, 7.82], [3.03, 12.73, 7.85], [5.96, 4.28, 7.9], [5.97, 8.48, 7.83], [6.05, 12.74, 7.92], [-0.04, 0.08, 7.89], [0.01, 4.31, 7.85], [0.15, 9.43, 8.94], [2.96, 2.1, 10.04], [2.81, 10.42, 10.02], [3.0, 14.7, 10.07], [5.92, 6.4, 10.18], [5.93, 10.56, 10.16], [6.02, 14.78, 10.16], [-0.03, 2.16, 10.05], [-0.04, 6.39, 10.22], [3.48, 6.16, 10.77]]}, "notes_on_the_results": {"doubts": ["For Cl in place of Ru, with one Ru vacancy, at the interface: the host can rebuild around it into a structure that is 0.33 eV lower in r²SCAN, at the relaxations' settings. That was set aside, so its forms here are only metastable, and a route through rebuilt ones might have a lower top."]}, "run_times": ["search for forms and paths on the learned potential PET-MAD (191 atoms): 8,900 s on 16 vCPUs (AMD EPYC).", "r²SCAN relaxations of forms, paths and saddles in the DFT code, 18 runs (191 atoms): 12 to 270 s each on one H100.", "force constants on the learned potential PET-MAD, from which DFT's optimiser starts, 12 runs (191 atoms): 58 to 366 s each on 8 vCPUs (AMD EPYC, Intel Xeon).", "search for forms and paths on the learned potential PET-MAD, 16 runs (127 to 191 atoms): 4 to 1,462 s each on 8 vCPUs (AMD EPYC, Intel Xeon).", "r²SCAN single point, with a search for lower electronic states, in the DFT code, 14 runs (127 to 432 atoms): 32 to 194 s each on one H100.", "PBEsol stresses of the perfect crystal, for its lattice, in the DFT code (2 atoms): 5 s on 16 vCPUs (AMD EPYC).", "PBEsol single point, with a search for lower electronic states, in the DFT code, 7 runs (127 to 192 atoms): 20 to 28 s each on one H100.", "RPBE stresses of the perfect crystal, for its lattice, in the DFT code (2 atoms): 5 s on 16 vCPUs (AMD EPYC).", "RPBE single point, with a search for lower electronic states, in the DFT code, 5 runs (191 to 192 atoms): 27 to 39 s each on one H100.", "r²SCAN single point, with a search for lower electronic states, in the DFT code, 2 runs (128 to 192 atoms): 28 to 64 s each on one H200.", "r²SCAN relaxations of forms, paths and saddles in the DFT code, 6 runs (127 atoms): 331 to 1,217 s each on 8 vCPUs (AMD EPYC, Intel Xeon).", "r²SCAN single point, with a search for lower electronic states, in the DFT code, 2 runs (127 atoms): 343 to 579 s each on 16 vCPUs (Intel Xeon).", "PBEsol single point, with a search for lower electronic states, in the DFT code (127 atoms): 131 s on 16 vCPUs (AMD EPYC).", "RPBE single point, with a search for lower electronic states, in the DFT code, 2 runs (127 atoms): 155 to 163 s each on 16 vCPUs (AMD EPYC, Intel Xeon).", "RPBE single point, with a search for lower electronic states, in the DFT code (128 atoms): 21 s on one H200.", "r²SCAN relaxation (127 atoms): 116 s on 8 vCPUs (Intel Xeon).", "r²SCAN relaxation (431 atoms): 17 s on one H100."]}